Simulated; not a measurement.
{"formula": "Li3MnFeO6", "space_group": "C2", "property": "relaxed structure and formation energy", "method": {"name": "r²SCAN+U (U = 1.7 eV on Mn and 2.5 eV on Fe)", "program": "dft", "known_error": "On oxides and halides with a U in our tests, it missed measured formation enthalpies by 0.03 eV per atom and volumes by 1% on average. Its competing phases and elements may have used any of our builds. Put on one zero, their energies agreed within 0.13 meV per atom in nine of ten, but about one magnetic run in fifty ended in another state."}, "notes": ["A learned potential took the relaxation's first steps, and DFT finished it. No distortion of lower symmetry was looked for, except any that an order of spins or orbitals brings, so the crystal may be unstable against one.", "The hull is built from a list of measured and predicted phases of these elements, in the same method. Most of those were relaxed by a learned potential and then loosely by DFT, which in a few left the potential's cell as it was.", "The energies of the metals with a U, and of O₂, F₂ and Cl₂, each have a shift that is fitted to measured formation enthalpies.", "A label such as Li1 counts that element's sites, in the structure's order.", "The formation energy is relative to bcc Li, Mn's fitted energy, Fe's fitted energy and O₂'s fitted energy.", "Our list of phases has no other structure of this formula, so none was compared.", "In our tests on oxides, the gap in r²SCAN with a U missed measured ones by 0.5 eV on average, and was about as often too wide as too narrow.", "r²SCAN+U can choose the wrong magnetic order, or give one to a crystal that really has none."], "structure": {"cell": {"a": 4.837, "b": 8.581, "c": 5, "beta": 107.56}, "sites": [["Li", "2a", 0, 0, 0], ["Li", "2a", 0, 0.3197, 0], ["Li", "2b", 0, 0.1655, 0.5], ["Mn", "2b", 0, 0.5011, 0.5], ["Fe", "2b", 0, 0.8283, 0.5], ["O", "4c", 0.2169, 0.6677, 0.7126], ["O", "4c", 0.2423, 0.9775, 0.7188], ["O", "4c", 0.2509, 0.8494, 0.2833]], "relaxed_in": "r²SCAN+U (U = 1.7 eV on Mn and 2.5 eV on Fe)", "before_relaxation": {"source": "a calculated one from the Open Quantum Materials Database", "space_group": "C2", "cell": {"a": 4.858, "b": 8.574, "c": 4.957, "beta": 108.25}, "sites": [["Li", "2a", 0, 0, 0], ["Li", "2a", 0, 0.3145, 0], ["Li", "2b", 0, 0.1602, 0.5], ["Mn", "2b", 0, 0.4955, 0.5], ["Fe", "2b", 0, 0.823, 0.5], ["O", "4c", 0.223, 0.6624, 0.7192], ["O", "4c", 0.243, 0.9749, 0.7243], ["O", "4c", 0.2492, 0.8418, 0.278]]}}, "values": {"formation_energy_eV_per_atom": -1.84, "energy_above_hull_meV_per_atom": 68, "band_gap_eV": 1.56, "gap_is_direct": false, "least_direct_gap_eV": 1.96, "density_g_per_cm3": 3.82, "volume_Å3_per_atom": 8.99, "magnetic_order": "ferrimagnetic", "kind_of_order_is_decided_in_this_method": true, "net_moment_μB_per_formula_unit": 0.0, "dimensions_of_bonding": 3, "is_polar": true, "nearest_neighbours_Å": {"Fe–O": 1.85, "Mn–O": 1.88, "Li–O": 1.97}, "neighbours": {"Li1 and Li2": "6 O at 2.03 to 2.20 Å [LiO₆ octahedron, angles 79 to 104°]", "Li3": "6 O (2 at 1.97, 2 at 2.08 and 2 at 2.10 Å) [LiO₆ octahedron, angles 79 to 100°]", "Mn": "6 O (2 at 1.88 and 4 at 1.90 Å) [MnO₆ octahedron, angles 81 to 96°]", "Fe": "6 O (2 at 1.85 and 4 at 1.86 Å) [FeO₆ octahedron, angles 82 to 95°]", "O1, O2 and O3": "1 Fe at 1.85 to 1.86 Å, 1 Mn at 1.88 to 1.90 Å and 3 Li at 1.97 to 2.20 Å"}, "shortest_distances_of_other_pairs_Å": {"Li–Li": 2.74, "Li–Fe": 2.79, "Li–Mn": 2.8, "Mn–Fe": 2.81}, "lowest_mixture_of_other_formulas": [{"formula": "Li2MnO3", "space_group": "C2/m", "share_of_atoms": 0.545, "formation_energy_eV_per_atom": -2.198, "structure_is_from": "the Materials Project"}, {"formula": "LiFeO2", "space_group": "I4_1/amd", "share_of_atoms": 0.364, "formation_energy_eV_per_atom": -1.949, "structure_is_from": "the Materials Project"}, {"formula": "O2", "share_of_atoms": 0.091}], "energy_above_that_mixture_meV_per_atom": 68}, "notes_on_the_results": {"notes": ["Through their 6 O, Li1 and Li2 each share edges with 5 Li, 2 Mn and 2 Fe, and corners with 2 Li (Li–O–Li 168 to 169°), 2 Mn and 2 Fe. Through its 6 O, Li3 shares edges with 4 Li, 3 Mn and 3 Fe, and corners with 4 Li (Li–O–Li 168 to 169°). Through its 6 O, Mn shares edges with 7 Li and 3 Fe, and corners with 4 Li. Through its 6 O, Fe shares edges with 7 Li and 3 Mn, and corners with 4 Li.", "The relaxed crystal is itself among the listed phases, one from OQMD.", "Occupations of the d shells' natural orbitals, out of 1 for each spin, with U = 2.5 eV on Fe and 1.7 eV on Mn: Mn, majority 0.99 × 3, 0.49, 0.48 and minority 0.33 × 2, 0.14 × 2, 0.12; Fe, majority 1.00 × 2, 0.99, 0.68 × 2 and minority 0.44, 0.43, 0.23, 0.21, 0.20.", "The band gap runs from the top of the valence bands at a point near k = (0.32, 1, −0.13) in the spin of the positive moments to the bottom of the conduction bands at a point near k = (0.39, 0, −0.29) in the other. The least direct gap within one spin lies at a point near k = (0.34, 0.01, −0.13). Here k is in the reciprocal axes of the conventional cell."]}, "run_times": {"relaxation_and_ground_state": ["The learned potential PET-OMat, first guess at the structure, which DFT may not use (11 atoms): 10 s on 4 vCPUs (Intel Xeon).", "r²SCAN+U single point, 13 runs: from 9 s (11 atoms, 96 k-points, spin-polarised, light settings) to 30 s (22 atoms, 48 k-points, spin-polarised, light settings) on 4 vCPUs, summing to 3.5 min.", "r²SCAN+U single point, 15 runs (spin-polarised): from 7 s (22 atoms, 64 k-points, light settings) to 36 s (22 atoms, 256 k-points) on 16 vCPUs (Intel Xeon), summing to 3.8 min.", "r²SCAN+U relaxation, 3 runs (spin-polarised): from 7 s (11 atoms, 96 k-points, 5 steps) to 25 s (22 atoms, 48 k-points, 5 steps) on 16 vCPUs (Intel Xeon), summing to 43 s.", "r²SCAN+U single point with band energies, 3 runs (11 atoms, 8×8×8 k-mesh, spin-polarised): from 15 s (bands at 30 k-points) to 51 s (bands at 196 k-points) on 16 vCPUs (Intel Xeon), summing to 92 s.", "Together these used 1.9 vCPU-hours."]}}